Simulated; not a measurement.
{"formula": "Sr2RhTaO6", "space_group": "I4/m", "property": "Seebeck coefficient against doping and temperature", "of": {"carriers": "electrons"}, "method": {"name": "Boltzmann equation at a constant relaxation time, on HSE06's bands with spin–orbit coupling, as our own script fitted them to its levels and r²SCAN's", "program": "The DFT code and BoltzTraP2 26.3.1", "known_error": "In our only tests with gaps over 1 eV in r²SCAN, on three oxides and TiCoSb, whose gaps reach 2.2 eV, it fell short of all 14 measured coefficients, typically by a third."}, "notes": ["BoltzTraP2 interpolated the bands from 393 k-points that symmetry leaves distinct, and misses further points near the edges by about 1 meV.", "Each mass is that of one parabolic band with as many electrons and the same conductivity or Seebeck coefficient.", "While one sign of carrier conducts, the coefficient depends on how the relaxation time changes with energy, and not on its length. The second set of values has scattering in proportion to the density of states, which in doped crystals missed measurements by more, nearly always falling short, and sometimes had the wrong sign.", "Doping only moves the Fermi level in the static crystal's bands, which is crude at 10²¹ per cm³. Phonon drag and polarons are left out, and whether the crystal can be so doped or so heated isn't calculated.", "The remaining notes are on the crystal's structure and ground state.", "In our tests on compounds of Rh, Ir, Pd, Pt or Au with oxygen or a halogen, the gap in r²SCAN was typically 30 to 50% narrower than HSE06's, which may itself be too wide."], "caution": "Some of these results are doubtful; see the notes after them.", "structure": {"cell": {"a": 5.593, "c": 8.001}, "sites": [["Sr", "4d", 0, 0.5, 0.25], ["Rh", "2a", 0, 0, 0], ["Ta", "2b", 0, 0, 0.5], ["O", "4e", 0, 0, 0.2534], ["O", "8h", 0.2157, 0.2913, 0]], "relaxed_in": "r²SCAN", "starting_structure": "a calculated one, made by putting other elements into a structure from the Materials Project or the Crystallography Open Database and relaxing it with the learned potential PET-OMat"}, "values": {"net_doping_per_cm3": [1e+18, 1e+19, 1e+20, 1e+21], "seebeck_coefficient_microvolt_per_K": {"300 K": [-550, -352, -157, -50], "600 K": [-623, -424, -230, -89], "900 K": [-678, -480, -285, -123]}, "seebeck_coefficient_with_scattering_by_density_of_states_microvolt_per_K": {"300 K": [-533, -336, -146, 0], "600 K": [-592, -393, -195, -27], "900 K": [-627, -429, -231, -57]}, "seebeck_coefficient_by_axis_microvolt_per_K": {"a": {"300 K": [-550, -351, -157, -39], "600 K": [-618, -420, -224, -74], "900 K": [-666, -468, -272, -106]}, "c": {"300 K": [-673, -496, -469, -156], "600 K": [-945, -746, -531, -198], "900 K": [-889, -690, -482, -220]}}, "conductivity_over_relaxation_time_1e18_per_ohm_m_s": {"300 K": [0.059, 0.59, 5.8, 47], "600 K": [0.055, 0.55, 5.4, 45], "900 K": [0.051, 0.51, 5.0, 43]}, "conductivity_over_relaxation_time_by_axis_1e18_per_ohm_m_s": {"a": {"300 K": [0.088, 0.88, 8.6, 63], "600 K": [0.081, 0.81, 7.9, 60], "900 K": [0.072, 0.72, 7.0, 55]}, "c": {"300 K": [0.00019, 0.0018, 0.018, 13], "600 K": [0.0025, 0.025, 0.32, 17], "900 K": [0.008, 0.081, 0.9, 19]}}, "fermi_level_above_the_conduction_band_bottom_eV": {"300 K": [-0.11, -0.05, 0.03, 0.23], "600 K": [-0.26, -0.14, -0.01, 0.22], "900 K": [-0.44, -0.26, -0.07, 0.19]}, "conductivity_mass_in_electron_masses": {"300 K": [0.48, 0.48, 0.49, 0.6], "600 K": [0.51, 0.51, 0.52, 0.62], "900 K": [0.56, 0.56, 0.57, 0.65]}, "seebeck_mass_in_electron_masses": {"300 K": [1.5, 1.5, 1.4, 1.7], "600 K": [1.4, 1.4, 1.3, 1.6], "900 K": [1.4, 1.4, 1.4, 1.6]}, "highest_power_factor_over_relaxation_time_1e10_W_per_m_K2_s": {"300 K": 14, "600 K": 36, "900 K": 66}, "doping_at_that_power_factor_per_cm3": {"300 K": 9e+19, "600 K": 1e+21, "900 K": 1e+21}, "seebeck_coefficient_at_that_power_factor_microvolt_per_K": {"300 K": -166, "600 K": -89, "900 K": -125}, "with_a_coefficient_of_at_least_100_microvolt_per_K": {"highest_power_factor_over_relaxation_time_1e10_W_per_m_K2_s": {"600 K": 35}, "doping_at_that_power_factor_per_cm3": {"600 K": 7e+20}, "seebeck_coefficient_at_that_power_factor_microvolt_per_K": {"600 K": -100}}, "gap_of_these_bands_eV": 2.99}, "ground_state": {"method": "r²SCAN", "program": "dft", "energy_above_hull_meV_per_atom": 0, "magnetic_order": "none"}, "notes_on_the_results": {"notes": ["The bands are r²SCAN's, corrected by a fit to HSE06's own levels at 54 k-points. Near the edges the fit misses a point that is left out of it by about 1 meV, on average.", "The bands have a gap of 2.99 eV, against a gap of 1.52 eV in r²SCAN with spin–orbit coupling.", "Within 0.3 eV of their bottom, the conduction bands have minima at Γ (one valley).", "The values without an axis are for grains of all orientations side by side. It can conduct under 5% as well along c as it does at best, so the coefficient there is of little use.", "The highest power factor is sought among the dopings of 10¹⁷ to 10²¹ per cm³ that give the coefficient the carriers' own sign, and leave the Fermi level within 0.5 eV of the gap. At 600 K it is still rising at one of those limits. At 600 K its coefficient is under 100 μV/K in size, so the carriers' own conduction of heat would leave a poor thermoelectric."]}, "run_times": {"this_property": ["r²SCAN+SOC single point with band energies, 5 runs (10 atoms, 4×4×4 k-mesh): from 10 s (bands at 48 k-points) to 16 s (bands at 100 k-points) on 16 vCPUs (AMD EPYC), summing to 72 s.", "r²SCAN+SOC single point with band energies, 3 runs (10 atoms, 4×4×4 k-mesh): from 9 s (bands at 7 k-points) to 14 s (bands at 11 k-points) on 4 vCPUs (AMD EPYC), summing to 35 s.", "Gaussian-process model of a hybrid's correction to the bands, 3 runs: 1 s each on 4 vCPUs (Intel Xeon), summing to 3 s.", "HSE06+SOC single point with band energies, 2 runs (10 atoms, 3×3×3 k-mesh, light settings): 48 s (bands at 20 k-points) and 51 s (bands at 28 k-points) on 16 vCPUs (AMD EPYC).", "BoltzTraP2, band interpolation and Boltzmann transport (10 atoms, 5 bands, 393 irreducible k-points): 6 s on 4 vCPUs (Intel Xeon).", "BoltzTraP2, band interpolation and search for valleys (10 atoms, 5 bands, 393 irreducible k-points): 3 s on 4 vCPUs (Intel Xeon).", "Together these used 49 vCPU-minutes."]}}